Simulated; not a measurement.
{"formula": "EuB6", "space_group": "Pm-3m", "property": "the elastic constants, and the bulk, shear and Young's moduli", "method": {"name": "small strains, starting from the crystal as relaxed in vdW-DF3-opt2", "program": "VASP 6.6.1", "run_in": "vdW-DF3-opt2", "as_run": ["VASP strained the relaxed crystal, in vdW-DF3-opt2."], "in_general": "The cell is strained slightly along each independent direction, its atoms are relaxed, and the elastic constants are read from the stresses, in the ground state's own method and magnetic order. The moduli are Hill's means for a dense polycrystal at 0 K. They say how a perfect crystal gives at first, and nothing of when it yields or breaks. Our DFT code, VASP or ABINIT gives the forces and stresses, and our own scripts fit the constants to them. Outside our DFT code they also relax the atoms, and they correct VASP's stress for its cutoff."}, "notes": ["VASP strained the relaxed crystal, in vdW-DF3-opt2."], "caution": "Some of these results are doubtful; see the notes after them.", "structure": {"cell": {"a": 4.135}, "sites": [["Eu", "1a", 0, 0, 0], ["B", "6f", 0.2004, 0.5, 0.5]], "relaxed_in": "vdW-DF3-opt2", "starting_structure": "a measured one from the Crystallography Open Database"}, "values": {"bulk_modulus_in_GPa": 159, "shear_modulus_in_GPa": 108, "Young's_modulus_in_GPa": 264}, "notes_on_the_results": {"notes": ["Elastic constants in GPa (atoms relaxed under strains of about 2%): C₁₁ = 448, C₁₂ = 14.6, C₄₄ = 65.1.", "A polycrystal, by Hill's mean: bulk modulus 159 GPa, shear modulus 108 GPa, Young's modulus 264 GPa, Poisson's ratio 0.22. The crystal is so anisotropic that the mean is only a rough guide, since Reuss's and Voigt's bounds put the shear modulus between 90.4 and 126 GPa."]}, "run_times": {"this_calculation": ["The learned potential PET-OMat, finite-difference Hessian to precondition DFT's relaxation, 3 runs (7 atoms): 11 to 12 s each on 4 vCPUs (AMD EPYC), summing to 34 s.", "VASP, vdW-DF3-opt2 relaxation in a fixed cell for the elastic constants, 3 runs (7 atoms, 16×16×16 k-mesh, spin-polarised): from 2.3 min (2 steps) to 11 min (3 steps) on 16 vCPUs, summing to 24 min.", "Together these used 6.4 vCPU-hours."]}}